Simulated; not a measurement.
{"formula": "ErMgAg", "space_group": "P-62m", "property": "orbital make-up of the electronic states", "method": {"name": "r²SCAN, with Löwdin's projections of the states", "program": "our DFT code", "known_error": "In our tests on 61 crystals, our DFT code and VASP agreed within 0.05 eV on a centre and 1 point on a share nine times in ten, but another choice of orbitals often changes a share by 10 to 60% of itself, and typically moves a centre by 0.1 eV, or by 0.3 for an early metal's d and 0.7 for a metal's p."}, "notes": ["Our DFT code projects the states on free atoms' orbitals, made orthogonal by Löwdin's method, and our own script averages over energy, so counts and shares are approximate.", "A shell's centre is the mean energy of the middle 80% of its filled states, over all its element's atoms, and its marks are the means around their 10% and 90% points. Its count includes its share of the bonds, so a formally empty shell has one too.", "Energies are from the Fermi level, and states are counted down to −12 eV, or −17 for Er 5d. A shell may have gaps between its marks, so its centre is a mean and needn't be a level. Weight in a distant band can pull a mark far out, and the centre too.", "Densities of states are of both spins, and are converged to about 5%, except beside narrow peaks and in dips. Those at the Fermi level are averaged over about 0.1 eV, so beside a steep edge they take in its tail.", "The rest of the states lies in shells that aren't named, such as most elements' outer s, or in no orbital, as between the atoms. Most metals' empty p shells aren't projected on, so their neighbours' counts and shares take in part of that weight.", "The d shell of Er is wide enough to take in part of the neighbours' states, so its weight in the filled states and at the Fermi level can be too high.", "The remaining notes are on the crystal's structure and ground state.", "Er is calculated as trivalent, with its 4f electrons held in the core, so their moment and levels are left out. Its PAW file is pslibrary's, regenerated with an added f projector that was set by agreement with VASP."], "structure": {"cell": {"a": 7.564, "c": 4.136}, "sites": [["Er", "3f", 0.4138, 0, 0], ["Mg", "3g", 0.7546, 0, 0.5], ["Ag", "1a", 0, 0, 0], ["Ag", "2d", "1/3", "2/3", 0.5]], "relaxed_in": "r²SCAN", "starting_structure": "a calculated one from the Materials Project"}, "values": {"filled_shells": {"Er 5d": {"electrons_per_atom": 2.3, "centre_eV": -1.67, "lower_mark_eV": -5.0, "upper_mark_eV": -0.2}, "Ag 4d": {"electrons_per_atom": 9.8, "centre_eV": -5.44, "lower_mark_eV": -5.7, "upper_mark_eV": -5.2}}, "states_at_the_fermi_level_per_eV_per_atom": 0.76, "mean_states_per_eV_per_atom_in_ranges_from_the_fermi_level": {"−1.5 to 0 eV": 0.52, "−0.3 to 0 eV": 0.86, "0 to 0.3 eV": 0.74, "0 to 1.5 eV": 0.6}, "shares_at_the_fermi_level_percent": {"Er 5d": 59, "Ag 4d": 2, "the rest": 39}, "states_at_the_fermi_level_per_eV_per_atom_of_its_element": {"Er 5d": 1.34, "Ag 4d": 0.051}}, "ground_state": {"method": "r²SCAN", "program": "our DFT code", "energy_above_hull_meV_per_atom": 0, "magnetic_order_without_4f_moments": "none"}, "notes_on_the_results": {"notes": ["Within 1.5 eV of the Fermi level the density of states, per eV and atom and averaged over about 0.1 eV, is highest (0.91) at −0.20 eV. Within 1.5 eV of the Fermi level it is lowest (0.21) at −1.40 eV."]}, "run_times": {"this_property": ["Our DFT code, r²SCAN single point with density of states (9 atoms, 324 k-points, 1,600-point k-mesh for the density of states): 25 s on 16 vCPUs (AMD EPYC)."]}}